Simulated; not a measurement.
{"formula": "Rh2InSn", "space_group": "P4/mmm", "property": "plasma frequency and Fermi velocity", "method": {"name": "r²SCAN", "program": "The DFT code and BoltzTraP2 26.3.1", "known_error": "In our tests on 28 metals, its plasma frequencies missed the measured ones by 13% in the median and were mostly too high, most of all in the magnets Fe and FeSn, at 1.7 and 2.6 times the measured."}, "notes": ["BoltzTraP2 interpolated the bands from 294 irreducible k-points. The sums over the Fermi surface are at 300 K, without spin–orbit coupling. The plasma frequency is Drude's, unscreened. All electrons are taken to have one mean free path λ, which isn't calculated. Correlations that make electrons heavier are left out."], "values": {"plasma_frequency_eV": 5.83, "rms_fermi_velocity_1e5_m_per_s": 7.03, "resistivity_times_mean_free_path_1e-16_ohm_m2": 11.2, "lowest_plasma_frequency_eV": 4.89, "highest_plasma_frequency_eV": 7.37, "resistivity_times_mean_free_path_along_best_axis_1e-16_ohm_m2": 7.36, "resistivity_times_mean_free_path_along_worst_axis_1e-16_ohm_m2": 15.2}, "structure": {"cell": {"a": 4.373, "c": 3.486}, "sites": [["Rh", "2e", 0, 0.5, 0.5], ["In", "1a", 0, 0, 0], ["Sn", "1c", 0.5, 0.5, 0]], "relaxed_in": "r²SCAN", "starting_structure": "a calculated one from the Alexandria database"}, "ground_state": {"method": "r²SCAN", "program": "dft", "energy_above_hull_meV_per_atom": 83, "magnetic_order": "none"}, "notes_on_the_results": {"notes": ["The plasma frequency is 4.89 eV in the ab plane and 7.37 along c, with a root mean square of 5.83. On their own k-mesh, these sums have 0.44 states per eV and atom at the Fermi level.", "The resistivity times λ is 15.2 × 10⁻¹⁶ Ω m² in the ab plane and 7.36 along c, with a harmonic mean of 11.2."]}, "run_times": {"this_property": ["r²SCAN single point with band energies, 3 runs (4 atoms, 686 k-points): from 17 s (bands at 120 k-points) to 23 s (bands at 294 k-points) on 4 vCPUs (Intel Xeon), summing to 58 s.", "BoltzTraP2, band interpolation and Boltzmann transport, 2 runs (4 atoms, 3 bands): 7 s (120 irreducible k-points) and 8 s (294 irreducible k-points) on 4 vCPUs (AMD EPYC).", "Together these used 4.9 vCPU-minutes."]}}